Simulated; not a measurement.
{"series": "A free film of a compound in the phase rutile (P4₂/mnm) with (101) faces, 6 layers of cations thick, in a 2×1 cell, at its crystal's own lattice, with 2 × (HCl taken up) on each face of the cell", "what_changes": "the compound", "about": "These values are gathered from the members' own records, and the series may have further members that aren't given here. A pair of members is compared in the methods that have both. The methods disagree on it if two put it in opposite orders, each by more than any stated margin, and it's otherwise too close to tell if one is within that margin. Signs are counted likewise. A percentage is null where the mean size is within the margin. Agreement between methods doesn't show that they're right.", "quantities": [{"quantity": "the mean surface energy of its two faces, against free HCl at 0 K, in J/m²", "methods_and_checks": ["Single points, in VASP unless another code is named, on r²SCAN+rVV10 structures that the learned potential PET-MAD searched, at 0 K with static nuclei. One-shot HSE06 is HSE06's energy and levels on r²SCAN+rVV10's orbitals, without self-consistency. It hasn't been checked against measurements. A search with twice the effort, from another seed, found a lower form, by over 0.02 J/m², in 3 of 34 films with an ending or moved ions that keep their phase. The largest gain was 0.09 J/m², or 8% of their mean surface energy. The records give the forms so found, but a film with no such start may have missed as much."], "members": [{"member": "TiO2", "r²SCAN+rVV10": 0.353, "r²SCAN": 0.242, "PBEsol": 0.161, "LDA": 0.167, "one-shot HSE06": 0.2}, {"member": "GeO2", "note": "It was cut through a plane of cations, which left at least one face grooved or stepped, with its outer plane only partly filled. Its layers here are equal groups of cations in order of their heights as cut, and one may span two planes. It lies on another cut of the crystal than the one that breaks the fewest bonds, on which it ended higher or left its phase. Like films may lie on either cut, and a difference between them can be mainly due to that. The bare film that its change counts from lies on another cut of the crystal, so that change includes rearranging the film from one cut to the other.", "r²SCAN+rVV10": 0.617, "r²SCAN": 0.457, "PBEsol": 0.34, "LDA": 0.392, "one-shot HSE06": 0.332}], "agreement": {"margin": 0.02, "all methods": {"on_each_member's_sign": {"agree": 2, "disagree": 0}, "on_each_pair's_order": {"agree": 1, "disagree": 0}}, "r²SCAN against r²SCAN+rVV10": {"on_each_member's_sign": {"agree": 2, "disagree": 0}, "on_each_pair's_order": {"agree": 1, "disagree": 0}, "mean_difference": -0.135, "mean_absolute_difference_as_percent_of_the_mean_size": 27.9, "mean_absolute_difference_in_changes_between_members_as_percent_of_their_mean_size": 18.6}, "PBEsol against r²SCAN+rVV10": {"on_each_member's_sign": {"agree": 2, "disagree": 0}, "on_each_pair's_order": {"agree": 1, "disagree": 0}, "mean_difference": -0.234, "mean_absolute_difference_as_percent_of_the_mean_size": 48.4, "mean_absolute_difference_in_changes_between_members_as_percent_of_their_mean_size": 32.2}, "LDA against r²SCAN+rVV10": {"on_each_member's_sign": {"agree": 2, "disagree": 0}, "on_each_pair's_order": {"agree": 1, "disagree": 0}, "mean_difference": -0.205, "mean_absolute_difference_as_percent_of_the_mean_size": 42.4, "mean_absolute_difference_in_changes_between_members_as_percent_of_their_mean_size": 14.8}, "one-shot HSE06 against r²SCAN+rVV10": {"on_each_member's_sign": {"agree": 2, "disagree": 0}, "on_each_pair's_order": {"agree": 1, "disagree": 0}, "mean_difference": -0.219, "mean_absolute_difference_as_percent_of_the_mean_size": 45.2, "mean_absolute_difference_in_changes_between_members_as_percent_of_their_mean_size": 50.0}}}, {"quantity": "the film's energy over the compound's usual crystal, against free HCl at 0 K, in meV per cation", "methods_and_checks": ["Single points, in VASP unless another code is named, on r²SCAN+rVV10 structures that the learned potential PET-MAD searched, at 0 K with static nuclei. One-shot HSE06 is HSE06's energy and levels on r²SCAN+rVV10's orbitals, without self-consistency. It hasn't been checked against measurements. A search with twice the effort, from another seed, found a lower form, by over 0.02 J/m², in 3 of 34 films with an ending or moved ions that keep their phase. The largest gain was 0.09 J/m², or 8% of their mean surface energy. The records give the forms so found, but a film with no such start may have missed as much."], "members": [{"member": "TiO2", "r²SCAN+rVV10": 91.7, "r²SCAN": 62.9, "PBEsol": 41.7, "LDA": 43.5, "one-shot HSE06": 52.0}, {"member": "GeO2", "note": "It was cut through a plane of cations, which left at least one face grooved or stepped, with its outer plane only partly filled. Its layers here are equal groups of cations in order of their heights as cut, and one may span two planes. It lies on another cut of the crystal than the one that breaks the fewest bonds, on which it ended higher or left its phase. Like films may lie on either cut, and a difference between them can be mainly due to that. The bare film that its change counts from lies on another cut of the crystal, so that change includes rearranging the film from one cut to the other.", "r²SCAN+rVV10": 148.8, "r²SCAN": 110.2, "PBEsol": 81.9, "LDA": 94.3, "one-shot HSE06": 80.1}], "agreement": {"margin": 3.0, "all methods": {"on_each_member's_sign": {"agree": 2, "disagree": 0}, "on_each_pair's_order": {"agree": 1, "disagree": 0}}, "r²SCAN against r²SCAN+rVV10": {"on_each_member's_sign": {"agree": 2, "disagree": 0}, "on_each_pair's_order": {"agree": 1, "disagree": 0}, "mean_difference": -33.7, "mean_absolute_difference_as_percent_of_the_mean_size": 28.0, "mean_absolute_difference_in_changes_between_members_as_percent_of_their_mean_size": 17.2}, "PBEsol against r²SCAN+rVV10": {"on_each_member's_sign": {"agree": 2, "disagree": 0}, "on_each_pair's_order": {"agree": 1, "disagree": 0}, "mean_difference": -58.5, "mean_absolute_difference_as_percent_of_the_mean_size": 48.6, "mean_absolute_difference_in_changes_between_members_as_percent_of_their_mean_size": 29.6}, "LDA against r²SCAN+rVV10": {"on_each_member's_sign": {"agree": 2, "disagree": 0}, "on_each_pair's_order": {"agree": 1, "disagree": 0}, "mean_difference": -51.4, "mean_absolute_difference_as_percent_of_the_mean_size": 42.7, "mean_absolute_difference_in_changes_between_members_as_percent_of_their_mean_size": 11.0}, "one-shot HSE06 against r²SCAN+rVV10": {"on_each_member's_sign": {"agree": 2, "disagree": 0}, "on_each_pair's_order": {"agree": 1, "disagree": 0}, "mean_difference": -54.2, "mean_absolute_difference_as_percent_of_the_mean_size": 45.1, "mean_absolute_difference_in_changes_between_members_as_percent_of_their_mean_size": 50.8}}}, {"quantity": "the film's gap, in eV", "methods_and_checks": ["Single points, in VASP unless another code is named, on r²SCAN+rVV10 structures that the learned potential PET-MAD searched, at 0 K with static nuclei. One-shot HSE06 is HSE06's energy and levels on r²SCAN+rVV10's orbitals, without self-consistency. The crystals' ionisation energies in HSE06, one-shot or self-consistent, against 9 from photoemission on oxides and GaN: 7% off on average (our mark is 10%), and 3 are too large in size; the changes between them are 71% off (mark 50%), and 24 of 27 go the right way. This missed our marks. A search with twice the effort, from another seed, found a lower form, by over 0.02 J/m², in 3 of 34 films with an ending or moved ions that keep their phase. The largest gain was 0.09 J/m², or 8% of their mean surface energy. The records give the forms so found, but a film with no such start may have missed as much. With hydrogen on the faces, the levels depend on which of several nearly tied arrangements is lowest. In 33 of our first 94 watered films with several forms, those within 0.1 eV of each other differed by over 0.5 eV in the vacuum's step, and by up to 1.9 eV, or 30% of an ionisation energy. One-shot gaps are wider than self-consistent ones by 10% in TiO2, 32% in CeO2, and within 5% of them in our other compounds that had both."], "members": [{"member": "TiO2", "r²SCAN+rVV10": 2.46, "one-shot HSE06": 4.06}, {"member": "GeO2", "note": "It was cut through a plane of cations, which left at least one face grooved or stepped, with its outer plane only partly filled. Its layers here are equal groups of cations in order of their heights as cut, and one may span two planes. It lies on another cut of the crystal than the one that breaks the fewest bonds, on which it ended higher or left its phase. Like films may lie on either cut, and a difference between them can be mainly due to that. The bare film that its change counts from lies on another cut of the crystal, so that change includes rearranging the film from one cut to the other.", "r²SCAN+rVV10": 2.88, "one-shot HSE06": 4.1}], "agreement": {"margin": 0.05, "one-shot HSE06 against r²SCAN+rVV10": {"on_each_member's_sign": {"agree": 2, "disagree": 0}, "on_each_pair's_order": {"agree": 0, "disagree": 0, "too_close_to_tell": 1}, "mean_difference": 1.41, "mean_absolute_difference_as_percent_of_the_mean_size": 52.8, "mean_absolute_difference_in_changes_between_members_as_percent_of_their_mean_size": 90.5}}}, {"quantity": "the crystal's ionisation energy through the film's faces, as their mean, in eV", "methods_and_checks": ["Single points, in VASP unless another code is named, on r²SCAN+rVV10 structures that the learned potential PET-MAD searched, at 0 K with static nuclei. One-shot HSE06 is HSE06's energy and levels on r²SCAN+rVV10's orbitals, without self-consistency. The crystals' ionisation energies in HSE06, one-shot or self-consistent, against 9 from photoemission on oxides and GaN: 7% off on average (our mark is 10%), and 3 are too large in size; the changes between them are 71% off (mark 50%), and 24 of 27 go the right way. This missed our marks. A search with twice the effort, from another seed, found a lower form, by over 0.02 J/m², in 3 of 34 films with an ending or moved ions that keep their phase. The largest gain was 0.09 J/m², or 8% of their mean surface energy. The records give the forms so found, but a film with no such start may have missed as much. With hydrogen on the faces, the levels depend on which of several nearly tied arrangements is lowest. In 33 of our first 94 watered films with several forms, those within 0.1 eV of each other differed by over 0.5 eV in the vacuum's step, and by up to 1.9 eV, or 30% of an ionisation energy. One-shot gaps are wider than self-consistent ones by 10% in TiO2, 32% in CeO2, and within 5% of them in our other compounds that had both."], "members": [{"member": "TiO2", "r²SCAN+rVV10": 8.02, "one-shot HSE06": 8.71}, {"member": "GeO2", "note": "It was cut through a plane of cations, which left at least one face grooved or stepped, with its outer plane only partly filled. Its layers here are equal groups of cations in order of their heights as cut, and one may span two planes. It lies on another cut of the crystal than the one that breaks the fewest bonds, on which it ended higher or left its phase. Like films may lie on either cut, and a difference between them can be mainly due to that. The bare film that its change counts from lies on another cut of the crystal, so that change includes rearranging the film from one cut to the other.", "r²SCAN+rVV10": 6.86, "one-shot HSE06": 7.76}], "agreement": {"margin": 0.05, "one-shot HSE06 against r²SCAN+rVV10": {"on_each_member's_sign": {"agree": 2, "disagree": 0}, "on_each_pair's_order": {"agree": 1, "disagree": 0}, "mean_difference": 0.795, "mean_absolute_difference_as_percent_of_the_mean_size": 10.7, "mean_absolute_difference_in_changes_between_members_as_percent_of_their_mean_size": 18.1}}}, {"quantity": "the energy of the change from the bare film, against free HCl at 0 K, in eV for each (HCl taken up)", "methods_and_checks": ["Single points, in VASP unless another code is named, on r²SCAN+rVV10 structures that the learned potential PET-MAD searched, at 0 K with static nuclei. One-shot HSE06 is HSE06's energy and levels on r²SCAN+rVV10's orbitals, without self-consistency. It hasn't been checked against measurements. A search with twice the effort, from another seed, found a lower form, by over 0.02 J/m², in 3 of 34 films with an ending or moved ions that keep their phase. The largest gain was 0.09 J/m², or 8% of their mean surface energy. The records give the forms so found, but a film with no such start may have missed as much."], "members": [{"member": "TiO2", "r²SCAN+rVV10": -1.731, "r²SCAN": -1.554, "PBEsol": -1.51, "LDA": -1.866, "one-shot HSE06": -1.41}, {"member": "GeO2", "note": "It was cut through a plane of cations, which left at least one face grooved or stepped, with its outer plane only partly filled. Its layers here are equal groups of cations in order of their heights as cut, and one may span two planes. It lies on another cut of the crystal than the one that breaks the fewest bonds, on which it ended higher or left its phase. Like films may lie on either cut, and a difference between them can be mainly due to that. The bare film that its change counts from lies on another cut of the crystal, so that change includes rearranging the film from one cut to the other.", "r²SCAN+rVV10": -2.092, "r²SCAN": -1.929, "PBEsol": -1.832, "LDA": -2.244, "one-shot HSE06": -1.836}], "agreement": {"margin": 0.03, "all methods": {"on_each_member's_sign": {"agree": 2, "disagree": 0}, "on_each_pair's_order": {"agree": 1, "disagree": 0}}, "r²SCAN against r²SCAN+rVV10": {"on_each_member's_sign": {"agree": 2, "disagree": 0}, "on_each_pair's_order": {"agree": 1, "disagree": 0}, "mean_difference": 0.17, "mean_absolute_difference_as_percent_of_the_mean_size": 8.9, "mean_absolute_difference_in_changes_between_members_as_percent_of_their_mean_size": 3.9}, "PBEsol against r²SCAN+rVV10": {"on_each_member's_sign": {"agree": 2, "disagree": 0}, "on_each_pair's_order": {"agree": 1, "disagree": 0}, "mean_difference": 0.241, "mean_absolute_difference_as_percent_of_the_mean_size": 12.6, "mean_absolute_difference_in_changes_between_members_as_percent_of_their_mean_size": 10.8}, "LDA against r²SCAN+rVV10": {"on_each_member's_sign": {"agree": 2, "disagree": 0}, "on_each_pair's_order": {"agree": 1, "disagree": 0}, "mean_difference": -0.144, "mean_absolute_difference_as_percent_of_the_mean_size": 7.5, "mean_absolute_difference_in_changes_between_members_as_percent_of_their_mean_size": 4.7}, "one-shot HSE06 against r²SCAN+rVV10": {"on_each_member's_sign": {"agree": 2, "disagree": 0}, "on_each_pair's_order": {"agree": 1, "disagree": 0}, "mean_difference": 0.289, "mean_absolute_difference_as_percent_of_the_mean_size": 15.1, "mean_absolute_difference_in_changes_between_members_as_percent_of_their_mean_size": 18.0}}}, {"quantity": "the mean surface stress, in N/m", "methods_and_checks": ["Single points, in VASP unless another code is named, on r²SCAN+rVV10 structures that the learned potential PET-MAD searched, at 0 K with static nuclei. One-shot HSE06 is HSE06's energy and levels on r²SCAN+rVV10's orbitals, without self-consistency. It hasn't been checked against measurements. A search with twice the effort, from another seed, found a lower form, by over 0.02 J/m², in 3 of 34 films with an ending or moved ions that keep their phase. The largest gain was 0.09 J/m², or 8% of their mean surface energy. The records give the forms so found, but a film with no such start may have missed as much."], "members": [{"member": "TiO2", "r²SCAN+rVV10": -0.65}, {"member": "GeO2", "note": "It was cut through a plane of cations, which left at least one face grooved or stepped, with its outer plane only partly filled. Its layers here are equal groups of cations in order of their heights as cut, and one may span two planes. It lies on another cut of the crystal than the one that breaks the fewest bonds, on which it ended higher or left its phase. Like films may lie on either cut, and a difference between them can be mainly due to that. The bare film that its change counts from lies on another cut of the crystal, so that change includes rearranging the film from one cut to the other.", "r²SCAN+rVV10": -3.13}]}]}